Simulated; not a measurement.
{"material": "rock-salt CaO with 4 Ba for Ca in 16 formula units, with its cations in a quasi-random order, stress-free", "wanted": "its permittivity, soft modes and gap, as a capacitor's dielectric", "series": ["rock-salt MO with 4 Ba for M in 16 formula units, with its cations in a quasi-random order, stress-free: M changes", "rock-salt CaO with 4 M for Ca in 16 formula units, with its cations in a quasi-random order, stress-free: M changes", "rock-salt CaO with n times 1 Ba for Ca, with its cations in a quasi-random order, stress-free: the share changes"], "method": "Plane-wave PAW DFT in VASP 6.6.1 (a patched build, r10), at 0 K and without spin, in a neutral periodic cell, Ca₁₂Ba₄O₁₆. It has a cutoff of 600 eV, mostly the GW potentials, a correction for Pulay stress, and 16 k-points, moved a quarter of a step off Γ. Its cations' order is the one in that cell whose pair correlations are nearest to a random alloy's. The learned potential PET-MAD searched for distortions from 34 shaken starts, and PBEsol relaxed its lowest 2 minima and went on from the lowest. As the cell repeats, its added Ba atoms form endless rows of sites under 4 Å apart. Each functional relaxed the atoms and the lattice itself, and went on downhill wherever a vibration at Γ was unstable, alone or with a strain, whose stiffness was taken from the learned potential. So only distortions with this cell's period were tried. Force constants are by central differences: along all 93 directions in PBEsol, and along the soft and polar ones (16 in r²SCAN+rVV10 and 18 in the LDA) in the others, with PBEsol's between the rest. Optical permittivities and Born charges are by perturbation theory, which VASP doesn't have for meta-GGAs. So each permittivity that is labelled r²SCAN+rVV10 has that functional's structure and forces, but PBEsol's optical part and Born charges on that structure. For fields of 1 MV/cm, the atoms are relaxed at fixed strain under the field's forces on their zero-field Born charges, with the symmetry that the field leaves. Gaps are on a finer mesh through Γ. A hybrid's is for the r²SCAN+rVV10 structure, as PBEsol's gap there plus the hybrid's change from it on a coarse mesh. The dielectric-dependent hybrid is PBE0 with its share of exact exchange set to 1 over PBEsol's mean optical permittivity there.", "definitions": "Permittivities are relative and at fixed strain, for one domain with classical ions at 0 K, and have no part from moving walls, hopping defects or carriers. a, b and c are the conventional axes of the ideal rock-salt structure, as this cell deforms them. Where it shears them, values along a, b and c are along the three perpendicular directions that lie nearest to them. A mean is a third of the trace. A numerical range is for every force constant being 0.1 eV/Å² stiffer or softer, and a permittivity is given as over a value where a direction that carries a dipole is too flat to resolve. The permittivity between two fields is the change in electric displacement over the change in field, each applied to the relaxed cell. An axis's soft mode is the lowest transverse vibration that gives at least a tenth of the ions' permittivity along it, or else the one that gives most. Where several give about a tenth, a slight change in the forces can change which that is. A negative frequency is an imaginary one. A polar distortion is one that allows a polarisation which the ions on their ideal sites wouldn't, and may be only a dopant's off-centring. Shifts are from the nearest ideal sites, less the anions' mean shift. Their polarisation has no part from the electrons, and includes that of the atoms that move around a dopant or vacancy, which isn't ferroelectricity. Space groups hold within 0.012 Å, and coordinations are Hoppe's effective ones. A cell's framework is the bonds of the cations on Ca's sites, up to 1.3 times each one's mean length. The cell counts as its phase while it keeps most of the ideal framework's bonds, gains few others, and keeps roughly its shape, so it may be tilted, distorted, or rebuilt around a dopant.", "known_errors": ["Against measurements, where the first method is judged by marks that were set beforehand. In these checks alone, a cell with any polar distortion counts as having a 1/ε of 0, since none of the measured crystals is ferroelectric.", "1/ε of rock-salt oxides at room temperature, in r²SCAN+rVV10, PBEsol and the LDA: 4 values are off by a mean 20%, 32% and 29%, or with signs −18%, −32% and −27% (mark 20%). That passes.", "1/ε between undoped oxides or their axes, in r²SCAN+rVV10, PBEsol and the LDA: 20 changes are off by 23%, 24% and 26% of their mean size (mark 50%); the sign is right in 20, 20 and 20 of 20 (mark 80%). That passes. Scored again afterwards, with each polar cell's own permittivity: 20 changes are off by 24%, 26% and 26% of their mean size; the sign is right in 20, 19 and 20 of 20.", "1/ε with doping or alloying, in rutile, perovskites and MgO, where Al in rutile has only a sign, in r²SCAN+rVV10, PBEsol and the LDA: 7 changes are off by 132%, 122% and 136% of their mean size (mark 50%); the sign is right in 8, 5 and 7 of 10 (mark 80%). That misses. Scored again afterwards, with each polar cell's own permittivity: 7 changes are off by 62%, 72% and 63% of their mean size; the sign is right in 8, 6 and 7 of 10.", "The permittivity in a field has no check against measurements for such oxides.", "Undoped oxides' soft modes at room temperature, in r²SCAN+rVV10, PBEsol and the LDA: 11 values are off by a mean 17%, 27% and 15%, or with signs −14%, −27% and −9% (mark 15%). That misses.", "Undoped oxides' lattice constants at room temperature, in r²SCAN+rVV10, PBEsol and the LDA: 12 values are off by a mean 0.2%, 0.3% and 1.2%, or with signs −0.2%, −0.3% and −1.2% (mark 0.5%). That passes.", "Undoped oxides' optical permittivity, which for the first method is PBEsol's on its structure, in r²SCAN+rVV10, PBEsol and the LDA: 7 values are off by a mean 15%, 16% and 15%, or with signs 15%, 16% and 15% (mark 10%). That misses.", "Undoped oxides' gaps, mostly optical ones, in HSE06, the dielectric-dependent hybrid, r²SCAN+rVV10, PBEsol and the LDA: 18 values are off by a mean 8%, 6%, 29%, 42% and 40%, or with signs −2.6%, 3.0%, −29%, −42% and −40% (mark 10%); 11 changes are off by 38%, 20%, 38%, 48% and 43% of their mean size (mark 50%); the sign is right in 10, 11, 10, 9 and 10 of 11 (mark 80%). That passes.", "A finer k-mesh moved a soft mode's force constant by up to 0.1 eV/Å² in rutile, anatase and SrTiO₃, which is about 3% of a permittivity of 100, and 30% of one of 1,000. Equivalent axes can differ by as much. Four cases were repeated whole on finer meshes, which moved their gaps by under 1%.", "In the first 63 repeats in Quantum ESPRESSO, with other potentials, PBEsol's 1/ε differed by a median 3%. Soft crystals differed more: KTaO₃'s permittivity was about 330 here and 2,500 there, and BaO's 109 and 75.", "A doped cell is one arrangement, and not an average over them. So the arrangement, and the cell's shape, can decide the sign of a change, and of a trend with the share.", "The learned potential slightly favours polar forms. Of the first 135 cells that were searched again from another seed, two ended lower, by 1 and 4 meV per formula unit. "], "static_permittivity_along_a_b_c": {"r²SCAN+rVV10": [23.9, 22.4, 25.0], "PBEsol": [25.9, 24.1, 27.3], "LDA": [23.2, 21.6, 23.8]}, "mean_static_permittivity": {"r²SCAN+rVV10": 23.8, "PBEsol": 25.8, "LDA": 22.8}, "optical_permittivity_along_a_b_c": {"PBEsol on the r²SCAN+rVV10 structure": [4.04, 4.04, 4.13], "PBEsol": [4.04, 4.04, 4.14], "LDA": [4.07, 4.07, 4.2]}, "along c (the most polarisable axis in PBEsol)": {"static_permittivity's_numerical_range": {"r²SCAN+rVV10": [24.1, 26.0], "PBEsol": [26.3, 28.5], "LDA": [23.1, 24.5]}, "permittivity_between_fields_of_±1_MV_per_cm": {"r²SCAN+rVV10": 24.9, "PBEsol": 27.2, "LDA": 23.7}, "polarisation_gained_in_each_field_uC_per_cm2": {"r²SCAN+rVV10": [2.09, 2.14], "PBEsol": [2.29, 2.35], "LDA": [2.0, 2.03]}, "energy_stored_in_each_field_J_per_cm3": {"r²SCAN+rVV10": [1.04, 1.07], "PBEsol": [1.14, 1.17], "LDA": [0.99, 1.01]}}, "soft_mode_along_a_b_c_per_cm": {"r²SCAN+rVV10": [107, 146, 139], "PBEsol": [156, 141, 141], "LDA": [127, 141, 173]}, "its_share_of_the_ions'_permittivity": {"r²SCAN+rVV10": [0.11, 0.21, 0.14], "PBEsol": [0.08, 0.11, 0.12], "LDA": [0.1, 0.12, 0.19]}, "the_cell's_lowest_and_highest_optical_vibration_per_cm": {"PBEsol": [76, 489]}, "gap_eV": {"r²SCAN+rVV10": 3.2, "PBEsol": 2.73, "LDA": 2.67, "HSE06": 4.28, "dielectric-dependent hybrid": 4.98}, "dielectric-dependent_hybrid's_share_of_exact_exchange": 0.246, "space_group": {"r²SCAN+rVV10": "P1, whose arrangement is itself polar", "PBEsol": "P1, whose arrangement is itself polar", "LDA": "P1, whose arrangement is itself polar"}, "a_b_c_A": {"r²SCAN+rVV10": [4.987, 5.026, 4.953], "PBEsol": [4.974, 5.021, 4.922], "LDA": [4.917, 4.973, 4.852]}, "angles_deg": {"r²SCAN+rVV10": [89.6, 90.0, 90.8], "PBEsol": [89.7, 90.0, 90.8], "LDA": [89.6, 90.0, 91.0]}, "volume_per_formula_unit_A3": {"r²SCAN+rVV10": 31.03, "PBEsol": 30.73, "LDA": 29.65}, "mean_polar_shift_of_Ca_along_a_b_c_A": {"r²SCAN+rVV10": [-0.037, -0.069, 0.006], "PBEsol": [-0.048, -0.085, 0.006], "LDA": [-0.049, -0.091, 0.005]}, "polarisation_of_the_ions'_shifts_by_formal_charges_uC_per_cm2": {"r²SCAN+rVV10": 9.4, "PBEsol": 11.4, "LDA": 12.8}, "what_explains_them_in_r²SCAN+rVV10": {"by_element": {"Ba": {"mean_bond_A": 2.624, "shortest_bond_A": 2.497, "coordination": 5.8, "largest_shift_A": 0.18, "mean_PBEsol_born_charge_along_a_b_c_e": [2.7, 2.66, 2.92]}, "Ca": {"mean_bond_A": 2.421, "shortest_bond_A": 2.289, "coordination": 5.6, "largest_shift_A": 0.29, "mean_PBEsol_born_charge_along_a_b_c_e": [2.37, 2.37, 2.36]}, "O": {"largest_shift_A": 0.4, "mean_PBEsol_born_charge_along_a_b_c_e": [-2.45, -2.44, -2.5]}}, "framework's_bonds": {"ideal": 96, "lost": 0, "new": 0}, "valence_edge": {"over_the_mean_potential_at_the_oxygen_cores_eV": 121.54, "elements'_shares": {"O": 0.84, "Ba": 0.14}}, "conduction_edge": {"over_the_mean_potential_at_the_oxygen_cores_eV": 124.74, "elements'_shares": {"Ca": 0.67, "Ba": 0.27, "O": 0.06}}}, "changes": {"from": "rock-salt CaO, stress-free", "1000 over the mean static permittivity": {"r²SCAN+rVV10": -28.4, "PBEsol": -24.8, "LDA": -23.3, "methods_agree_on_the_sign": "yes"}, "the permittivity between fields of ±1 MV/cm along the most polarisable axis": {"r²SCAN+rVV10": 10.7, "PBEsol": 11.5, "LDA": 8.8, "methods_agree_on_the_sign": "yes"}, "the gap, in eV": {"r²SCAN+rVV10": -0.96, "PBEsol": -0.81, "LDA": -0.77, "HSE06": -1.06, "dielectric-dependent hybrid": -1.19, "methods_agree_on_the_sign": "yes"}}, "r²SCAN+rVV10_structure": {"cell_A": [[4.952, 5.007, 4.968], [4.953, 4.974, -4.937], [-5.021, 5.044, -4.936]], "fractional_positions": {"Ba": "0.2428 0.9966 0.7473; 0.9985 0.9995 0.0007; 0.9937 0.7385 0.7473; 0.7409 0.4935 0.7467", "Ca": "0.9992 0.2511 0.2540; 0.2677 0.2421 0.0149; 0.9990 0.5016 0.4896; 0.4875 0.2506 0.7429; 0.2518 0.4919 0.2559; 0.2445 0.7465 0.4889; 0.4935 0.0074 0.4938; 0.7437 0.0007 0.2463; 0.7218 0.2602 0.4697; 0.5044 0.7456 0.2528; 0.5052 0.4901 0.0084; 0.7489 0.7417 0.0148", "O": "0.9791 0.0143 0.4693; 0.0327 0.2804 0.7556; 0.0110 0.4867 0.0341; 0.5123 0.9981 0.0109; 0.2631 0.9979 0.2646; 0.4821 0.5029 0.4814; 0.0020 0.7396 0.2628; 0.2769 0.5008 0.7482; 0.2485 0.2602 0.4905; 0.4982 0.2494 0.2485; 0.7220 0.0331 0.7205; 0.5198 0.7597 0.7595; 0.2838 0.7121 0.0357; 0.7528 0.4977 0.2550; 0.7401 0.2459 0.0202; 0.7325 0.7641 0.4690"}}, "run_times": ["a search with the learned potential PET-MAD, 3 runs (16 to 32 atoms): 34 to 118 s each on 16 vCPUs (AMD EPYC).", "PBEsol relaxation in VASP, 3 runs (32 atoms): 380 to 740 s each on 32 vCPUs (AMD EPYC).", "PBEsol forces on displaced atoms in VASP, 14 runs (32 atoms): 926 to 2,168 s each on 32 vCPUs (AMD EPYC, Intel Xeon).", "r²SCAN+rVV10 relaxation in VASP, 2 runs (32 atoms): 1,135 to 1,231 s each on 32 vCPUs (AMD EPYC).", "PBEsol permittivity and Born charges by perturbation theory in VASP, 2 runs (32 atoms): 1,057 to 1,169 s each on 32 vCPUs (AMD EPYC, Intel Xeon).", "r²SCAN+rVV10 forces on displaced atoms in VASP, 10 runs (32 atoms): 594 to 1,424 s each on 32 vCPUs (AMD EPYC, Intel Xeon).", "r²SCAN+rVV10 relaxation under constant forces in VASP, 2 runs (32 atoms): 1,347 to 1,458 s each on 32 vCPUs (AMD EPYC).", "r²SCAN+rVV10 levels on a fine mesh in VASP (32 atoms): 527 s on 32 vCPUs (Intel Xeon).", "PBEsol relaxation under constant forces in VASP, 2 runs (32 atoms): 323 to 345 s each on 32 vCPUs (AMD EPYC, Intel Xeon).", "PBEsol levels on a fine mesh in VASP, 2 runs (32 atoms): 399 to 417 s each on 32 vCPUs (AMD EPYC).", "LDA relaxation in VASP (32 atoms): 330 s on 32 vCPUs (Intel Xeon).", "LDA forces on displaced atoms in VASP, 4 runs (32 atoms): 489 to 1,487 s each on 32 vCPUs (AMD EPYC, Intel Xeon).", "LDA permittivity and Born charges by perturbation theory in VASP (32 atoms): 1,065 s on 32 vCPUs (AMD EPYC).", "LDA relaxation under constant forces in VASP, 2 runs (32 atoms): 364 to 374 s each on 32 vCPUs (AMD EPYC).", "LDA levels on a fine mesh in VASP (32 atoms): 371 s on 32 vCPUs (Intel Xeon).", "HSE06 single point in VASP, 3 runs (16 to 32 atoms): 238 to 2,678 s each on 32 vCPUs (AMD EPYC, Intel Xeon).", "dielectric-dependent hybrid single point in VASP (32 atoms): 1,769 s on 32 vCPUs (Intel Xeon).", "PBEsol relaxation in VASP, 4 runs (16 atoms): 96 to 214 s each on 16 vCPUs (AMD EPYC).", "PBEsol forces on displaced atoms in VASP, 2 runs (16 atoms): 248 to 486 s each on 16 vCPUs (AMD EPYC).", "r²SCAN+rVV10 relaxation in VASP, 2 runs (16 atoms): 951 to 1,218 s each on 16 vCPUs (AMD EPYC).", "PBEsol permittivity and Born charges by perturbation theory in VASP, 2 runs (16 atoms): 528 to 1,070 s each on 16 vCPUs (AMD EPYC).", "r²SCAN+rVV10 forces on displaced atoms in VASP, 3 runs (16 atoms): 663 to 1,448 s each on 16 vCPUs (AMD EPYC).", "LDA relaxation in VASP, 2 runs (16 atoms): 184 to 287 s each on 16 vCPUs (AMD EPYC).", "LDA forces on displaced atoms in VASP, 2 runs (16 atoms): 131 to 439 s each on 16 vCPUs (AMD EPYC).", "PBEsol levels on a fine mesh in VASP, 2 runs (16 atoms): 185 to 188 s each on 16 vCPUs (AMD EPYC)."]}